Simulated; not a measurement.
{"step": "HCO* → CH* + O*", "face": "Mo₃Si(110)", "about": "Part of a network of reactions for the thermal atomic layer deposition of Mo3Si on itself. The slab was cut from the crystal at rev-vdW-DF2's lattice (a = 4.891 Å), and is 6.7 Å thick, with its lowest 44% of atoms held and Si outermost. In rev-vdW-DF2 it had the lowest surface energy of 15 endings of 5 low-index faces that aren't polar, each in its smallest cell, at chemical potentials midway between those of the film's equilibria with its two neighbouring solids. In rev-vdW-DF2's tests of this slab with Cl, CO and an adatom, a finer k-mesh than the energies' moved an energy of adsorption by up to 0.008 eV (0.5%), a wider cell (where the site was the same) by 0.005 eV (0.3%), and more held layers by 0.05 eV (3.1%), where the percentages are of those energies' mean size.", "method": "Plane-wave PAW DFT in our DFT code. rev-vdW-DF2 made the structures and vibrations, from starts that learned potentials proposed, and r²SCAN+rVV10, optB88-vdW and RPBE are single points on those structures. optB88-vdW is close kin to rev-vdW-DF2, so their agreement shows little, and RPBE has no dispersion, so it binds large fragments too weakly. A star marks what is adsorbed. Each fragment is alone in its cell on a clean face, where a film that grows is crowded and rough. Energies are electronic, with no zero-point energy unless they say so. The slab is Mo48Si24, with its lowest 32 atoms held, in a cell of 1.35 nm² by 22.5 Å, with a dipole correction. Its k-mesh is 2×2 shifted for structures and 3×3 shifted for energies, which are extrapolated from a Gaussian smearing of 0.2 eV. Each energy had a search for lower electronic states. rev-vdW-DF2's also tested for a magnet, and the other methods have spin only where it found one. Wavenumbers are with the slab held still, so by the reduced mass the stretch of a bond to one of its atoms is too low, by up to about half where that atom is much the lighter. Reactants and products are each at their lowest found, and apart, from runs that aren't among those timed here. Atoms count as bonded within 1.22 times the sum of their covalent radii plus 0.1 Å, and hollows of different stacking aren't told apart.", "search": "The learned potential PET-MAD began 18 scans and 40 guesses with the bonds half made, and refined the lowest, which it also tried at 24 other places. Another learned potential climbed from 32 copies of the lowest tops. DFT tried 2 of the lowest paths, and a lower one may exist. Moves between sites and conformers are taken to be faster than the step. One calculator jumped between all these structures, which is the likely cause of any warning on its trajectory's energy.", "known_errors": ["Against 15 barriers of small molecules on Ru, Rh, Ir and NiAl, derived from measurements (three are those of functionals that match molecular beams, one of them RPBE), the mean absolute error was 0.41 eV (46% of the mean size) in rev-vdW-DF2, 0.50 (55%) in r²SCAN+rVV10, 0.35 (39%) in optB88-vdW and 0.16 (18%) in RPBE. On average rev-vdW-DF2 put the 7 from the gas 0.56 eV (77%) too low, the 5 splittings on the surface 0.29 eV (31%) too low and the 3 recombinations 0.28 eV (22%) too high. In rev-vdW-DF2, 29 differences between them of over 0.2 eV (0.87 on average) were 58% off, and 86% had the right sign. So rev-vdW-DF2 missed our pass mark (0.2 eV and 25%, with differences under 50% off and 85% right in sign). RPBE met it. Trends between faces are barely tested. No measured case had a halogen, a precursor or a large ligand, or was on Mo or a silicide.", "A random 162 steps were searched again on PET-MAD alone, about three times as hard and from another seed. In rev-vdW-DF2 its top was over 0.1 eV lower (about 14% of a typical barrier) in 24, and that much higher in 11. Only 10 of the lower ones were converged saddles that lead to the products, and those were at most 0.5 eV lower.", "As a test of the program alone, VASP made r²SCAN+rVV10 single points on the same structures for 1099 steps of smaller fragments without spin. Its barriers differed from our DFT code's by a mean 0.004 eV (0.6% of their mean size), and by at most 0.03."], "outcome": "The top is a saddle that was converged on DFT's forces, with a negative curvature along its mode. DFT relaxations from its two sides gave the structures before and after it. Those could stop at 0.05 eV/Å, so either may be a shelf and no true minimum.", "top_above_the_reactants_eV": {"rev-vdW-DF2": 0.38, "r²SCAN+rVV10": 0.34, "optB88-vdW": 0.4, "RPBE": 0.44, "range": "0.10 eV, 26% of their mean size (0.06 eV without RPBE)"}, "reaction_energy_eV": {"rev-vdW-DF2": -0.87, "r²SCAN+rVV10": -0.93, "optB88-vdW": -0.88, "RPBE": -0.76, "range": "0.17 eV, 20% of their mean size (0.06 eV without RPBE)", "signs": "agree"}, "rates": {"about": "By transition-state theory, at kT/h over the highest in free energy of the top and the two sides, with no tunnelling, diffusion or count of equivalent paths. Where two fragments meet, a constant is per site, and is to be multiplied by both coverages. The adsorbate's atoms vibrate harmonically on a rigid slab, with imaginary modes and those under 50 cm⁻¹ raised to that, which understates the entropy of what is loosely bound.", "°C": [200, 300, 400], "forward": {"rev-vdW-DF2_zero_point_change_to_the_top_eV": -0.04, "rev-vdW-DF2_prefactor_over_the_top_at_300_°C_per_s": "7.0e+12", "log10_rate_constant_per_s": {"rev-vdW-DF2": [9.2, 9.9, 10.4], "r²SCAN+rVV10": [9.6, 10.2, 10.6], "optB88-vdW": [9.0, 9.7, 10.2], "RPBE": [8.6, 9.4, 9.9], "range": [1.0, 0.8, 0.7], "range_without_RPBE": [0.6, 0.5, 0.4]}}, "backward": {"rev-vdW-DF2_zero_point_change_to_the_top_eV": 0.0, "rev-vdW-DF2_prefactor_over_the_top_at_300_°C_per_s": "6.6e+12", "log10_rate_constant_per_s": {"rev-vdW-DF2": [-0.5, 1.9, 3.5], "r²SCAN+rVV10": [-0.7, 1.7, 3.3], "optB88-vdW": [-0.9, 1.6, 3.2], "RPBE": [0.0, 2.3, 3.9], "range": [0.9, 0.7, 0.7], "range_without_RPBE": [0.4, 0.3, 0.3]}}}, "in_rev-vdW-DF2": {"apart": {"HCO*": "C to 1 Mo and 1 Si; O to 1 Mo", "CH*": "C to 2 Mo and 1 Si", "O*": "O to 2 Mo and 1 Si"}, "along_the_path": {"before": {"eV_against_the_top_on_the_structures_mesh": -0.28, "parting_C1–O3_Å": 1.42, "bonded": "C to 2 Mo and 1 Si; O to 1 Mo and 1 Si"}, "top": {"eV_against_the_top_on_the_structures_mesh": 0.0, "parting_C1–O3_Å": 1.79, "bonded": "C to 2 Mo and 1 Si; O to 1 Mo and 1 Si"}, "after": {"eV_against_the_top_on_the_structures_mesh": -1.27, "parting_C1–O3_Å": 2.85, "bonded": "C to 2 Mo and 1 Si; O to 2 Mo and 1 Si"}}, "at_the_top": {"bonds_to_the_slab_Å": {"C1–Mo(s)": [2.07, 2.29], "C1–Si(s)": [2.11], "O3–Si(s)": [1.71], "O3–Mo(s)": [2.16]}, "own_bonds_Å": {"C1–H2": 1.09}, "bader_charge_e": -1.8, "bader_charges_e": {"C1": -0.69, "H2": 0.09, "O3": -1.19}, "work_function_eV": {"clean": 4.7, "with_it": 4.71}, "d_band_centre_of_the_bonded_atoms_when_clean_eV": -0.28, "largest_move_of_a_slab_atom_Å": 0.17, "wavenumbers_cm-1": "511i 196 314 345 536 581 714 1031 3045", "structure_Å": "C1 0.00 0.00 1.00; H2 -0.13 0.26 2.06; O3 -0.90 -1.54 1.14; Mo(s) -1.68 -0.38 -0.50; Mo(s) 1.40 -0.13 -0.52; Si(s) -0.20 1.84 -0.01; Si(s) -0.06 -2.51 0.01"}}, "run_times": ["a search for a fragment's poses with the learned potential PET-MAD (75 atoms): 129 s on 16 vCPUs (AMD EPYC).", "a search for a step's saddles with the learned potential PET-MAD (75 atoms): 696 s on 16 vCPUs (AMD EPYC).", "rev-vdW-DF2 search for a saddle and its ends in our DFT code, with the learned potential PET-MAD choosing the steps (75 atoms): 788 s on 16 vCPUs (AMD EPYC).", "rev-vdW-DF2 relaxation of a slab in our DFT code (72 atoms): 31 s on 16 vCPUs (AMD EPYC).", "rev-vdW-DF2 single point on a slab in our DFT code, with a search for lower electronic states, 3 runs (72 to 75 atoms): 19 to 380 s each on 16 vCPUs (AMD EPYC).", "r²SCAN+rVV10 single point on a slab in our DFT code, with a search for lower electronic states, 2 runs (72 to 75 atoms): 95 to 212 s each on 16 vCPUs (AMD EPYC).", "optB88-vdW single point on a slab in our DFT code, with a search for lower electronic states, 2 runs (72 to 75 atoms): 30 to 79 s each on 16 vCPUs (AMD EPYC).", "RPBE single point on a slab in our DFT code, with a search for lower electronic states, 2 runs (72 to 75 atoms): 39 to 59 s each on 16 vCPUs (AMD EPYC).", "searches for saddles and their ends with a learned potential, and not DFT (75 atoms): 9 s on one shared H100.", "rev-vdW-DF2 force constants of an adsorbate by finite differences in our DFT code (75 atoms): 802 s on 16 vCPUs (Intel Xeon)."]}